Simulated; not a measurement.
{"formula": "Nb3V2Mo", "space_group": "Cmmm", "property": "relaxed structure and formation energy", "method": {"name": "r²SCAN", "program": "dft", "known_error": "On magnetic metals in our tests, it missed measured formation enthalpies by 0.08 eV per atom and volumes by 2% on average. Its competing phases and elements may have used any of our builds. Put on one zero, their energies agreed within 0.13 meV per atom in nine of ten, but about one magnetic run in fifty ended in another state."}, "notes": ["A learned potential took the relaxation's first steps, and DFT finished it. No distortion of lower symmetry was looked for, except any that an order of spins or orbitals brings, so the crystal may be unstable against one.", "The hull is built from a list of measured and predicted phases of these elements, in the same method. Most of those were relaxed by a learned potential and then loosely by DFT, which in a few left the potential's cell as it was.", "In our tests the cohesive energies of 22 transition metals missed by 0.4 eV per atom on average, and a compound carries its elements' errors in proportion.", "The states at the Fermi level are averaged over about 0.1 eV.", "A label such as Nb1 counts that element's sites, in the structure's order.", "The formation energy is relative to bcc Nb, bcc V and bcc Mo.", "Our list of phases has no other structure of this formula, so none was compared.", "r²SCAN can give a metal moments that are too large, or that the real one lacks, and can choose the wrong order.", "r²SCAN's large moments on V made several metals' volumes over 5% too large in our tests."], "caution": "Some of these results are doubtful; see the notes after them.", "values": {"formation_energy_eV_per_atom": -0.028, "energy_above_hull_meV_per_atom": 55, "cohesive_energy_eV_per_atom": 5.74, "band_gap_eV": 0.0, "states_at_fermi_level_per_eV_per_atom": 0.88, "unenhanced_sommerfeld_coefficient_mJ_per_K2_per_mol_of_atoms": 2.07, "density_g_per_cm3": 8.08, "volume_Å3_per_atom": 16.32, "magnetic_order": "antiferromagnetic", "kind_of_order_is_decided_in_this_method": true, "net_moment_μB_per_formula_unit": 0.0, "dimensions_of_bonding": 3, "is_polar": false, "nearest_neighbours_Å": {"Nb–Mo": 2.74, "Nb–V": 2.75}, "neighbours": {"Nb1": "2 Mo at 2.74 Å, 6 V (2 at 2.75, 2 at 2.77 and 2 at 2.79 Å) and 6 Nb (1 at 3.17, 4 at 3.21 and 1 at 3.22 Å)", "Nb2": "5 V at 2.76 to 2.79 Å, 3 Mo (2 at 2.76 and 1 at 2.78 Å) and 6 Nb (2 at 3.17, 1 at 3.18 and 3 at 3.21 Å)", "V1": "8 Nb (4 at 2.77 and 4 at 2.79 Å) and 6 V at 3.20 Å", "V2": "8 Nb (4 at 2.75 and 4 at 2.78 Å), 4 Mo at 3.18 Å and 2 V at 3.20 Å", "V3": "8 Nb (2 at 2.76, 4 at 2.77 and 2 at 2.79 Å), 4 V (2 at 3.18 and 2 at 3.20 Å) and 2 Mo at 3.20 Å", "Mo": "8 Nb (2 at 2.74, 4 at 2.76 and 2 at 2.78 Å), 4 V (2 at 3.18 and 2 at 3.20 Å) and 2 Mo at 3.24 Å"}, "lowest_mixture_of_other_formulas": [{"formula": "Nb2V3Mo", "space_group": "R-3m", "share_of_atoms": 0.667, "formation_energy_eV_per_atom": -0.1, "structure_is_from": "Alexandria"}, {"formula": "Nb2Mo", "space_group": "I4/mmm", "share_of_atoms": 0.167, "formation_energy_eV_per_atom": -0.1, "structure_is_from": "Alexandria"}, {"formula": "Nb", "share_of_atoms": 0.167}], "energy_above_that_mixture_meV_per_atom": 55}, "structure": {"cell": {"a": 4.505, "b": 13.602, "c": 6.393}, "sites": [["Nb", "4k", 0, 0, 0.2519], ["Nb", "8n", 0, 0.3322, 0.2511], ["V", "2b", 0.5, 0, 0], ["V", "2c", 0.5, 0, 0.5], ["V", "4i", 0, 0.1676, 0], ["Mo", "4j", 0, 0.1646, 0.5]], "relaxed_in": "r²SCAN", "before_relaxation": {"source": "a calculated one from the Alexandria database", "space_group": "Cmmm", "cell": {"a": 4.545, "b": 13.493, "c": 6.384}, "sites": [["Nb", "4k", 0, 0, 0.2483], ["Nb", "8n", 0, 0.3335, 0.2482], ["V", "2b", 0.5, 0, 0], ["V", "2c", 0.5, 0, 0.5], ["V", "4i", 0, 0.1665, 0], ["Mo", "4j", 0, 0.1646, 0.5]]}}, "notes_on_the_results": {"notes": ["In its magnetic order, a distortion shifts atoms by up to 0.01 Å, which is averaged out in the structure that is given."]}, "run_times": {"relaxation_and_ground_state": ["The learned potential PET-OMat, first guess at the structure, which DFT may not use (12 atoms): 9 s on 4 vCPUs (AMD EPYC).", "r²SCAN single point, 8 runs (12 atoms): from 12 s (48 k-points, spin-polarised) to 70 s (192 k-points, spin-polarised, light settings) on 4 vCPUs, summing to 4.0 min.", "r²SCAN single point, 20 runs (spin-polarised): from 12 s (24 atoms, 80 k-points, light settings) to 52 s (24 atoms, 288 k-points) on 16 vCPUs, summing to 10 min.", "r²SCAN relaxation, 7 runs (spin-polarised): from 17 s (12 atoms, 192 k-points, 6 steps) to 2.5 min (24 atoms, 288 k-points, 5 steps) on 16 vCPUs, summing to 7.7 min.", "r²SCAN single point, 2 runs (12 atoms, spin-polarised): 4.0 min (48 k-points) and 4.2 min (160 k-points, light settings) on 4 vCPUs (AMD EPYC).", "r²SCAN single point with band energies (24 atoms, 288 k-points, bands at 134 k-points, spin-polarised): 1.7 min on 16 vCPUs (AMD EPYC).", "Together these used 6.1 vCPU-hours."]}}